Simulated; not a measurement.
{"formula": "Er2V2O7", "space_group": "Fd-3m", "property": "magnetic ground state among collinear orders", "method": {"name": "r²SCAN+U (U = 1 eV on V)", "program": "our DFT code", "known_error": "On oxides and halides with a U in our tests, it told rightly whether a magnet has a net moment or is an antiferromagnet in 158 of 184, missed measured ordered moments by 0.3 μB on average, and gave an order to 10 of 11 that really have none. Its competing phases and elements may have used one too. Put on one zero, their energies agreed within 0.13 meV per atom in nine of ten, but about one magnetic run in fifty ended in another state."}, "notes": ["The moments are spins alone, and a site's is that within a sphere whose radius is about 0.4 of its atom's shortest bond.", "Er is calculated as trivalent, with its 4f electrons held in the core, so their moment and levels are left out. Its PAW file is pslibrary's, regenerated with an added f projector that was set by agreement with VASP.", "A U can give moments to a compound with one d electron that really has none, as it does the metal SrVO₃, and VO₂, whose ions really pair."], "caution": "Some of these results are doubtful; see the notes after them.", "structure": {"origin_choice": 2, "cell": {"a": 9.935}, "sites": [["Er", "16c", 0, 0, 0], ["V", "16d", 0.5, 0.5, 0.5], ["O", "8a", 0.125, 0.125, 0.125], ["O", "48f", 0.4184, 0.125, 0.125]], "relaxed_in": "r²SCAN+U (U = 1 eV on V)", "starting_structure": "a calculated one from the Materials Project"}, "values": {"magnetic_order_without_4f_moments": "ferromagnetic", "kind_of_order_is_decided_in_this_method": true, "net_moment_without_4f_moments_μB_per_formula_unit": 2.0, "magnetisation_without_4f_moments_T": 0.19, "site_moments_without_4f_moments_μB": {"V": 0.84}, "list_of_orders": [{"order": "parallel spins", "energy_meV_per_magnetic_atom": 0}, {"order": "spins opposed in 1/4 of the V–V pairs at 3.51 Å and half at 6.08 Å", "energy_meV_per_magnetic_atom": 5.9}, {"order": "spins opposed in 1/3 of the V–V pairs at 3.51 Å and 2/3 at 6.08 Å", "energy_meV_per_magnetic_atom": 7.9}, {"order": "spins opposed in 2/3 of the V–V pairs at 3.51 Å and 2/3 at 6.08 Å", "energy_meV_per_magnetic_atom": 14.5}]}, "ground_state": {"method": "r²SCAN+U", "program": "our DFT code", "energy_above_hull_meV_per_atom": 37}, "notes_on_the_results": {"notes": ["By their coarse meshes of k-points, the list's energies can be several meV off.", "Learned potentials relaxed some other structures of this formula and put them higher, and DFT didn't calculate them, so one may still be lower.", "This is the lowest state found from six collinear starts. The list's distances and energies, per V, are from rougher runs with fewer k-points, on the structure relaxed from parallel spins. With the full k-points, and relaxed only where that promised a gain, the best other state lies 6.0 meV per V higher. The list leaves out further states, from +15.0 up.", "The electrons with a U may settle in several states, and this is the lowest that a search found in this cell."]}}